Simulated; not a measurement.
{"formula": "PuHIBr", "space_group": "R3m", "property": "altermagnetism and spin splitting", "method": {"name": "r²SCAN+rVV10", "program": "dft", "known_error": "Its classing of a given order agreed with a second analysis for all 137 antiferromagnets in our tests, so it is as sure as the calculated order and structure."}, "notes": ["These values belong to the calculated collinear order, which may well not be the real one, and another order would have others.", "The values leave out spin–orbit coupling.", "The remaining notes are on the crystal's structure and ground state.", "A partly filled 5f shell has several states in r²SCAN, and a calculation can end in one that is up to 0.1 eV per atom above the lowest, with another gap and another ranking of the magnetic orders.", "The moments on plutonium are the spins alone, without the orbital moment, which opposes the spin and is usually as large or larger. The real moments on plutonium, and their order, may be quite different, or they may vanish. With five 5f electrons plutonium's real moment is about 1 μB at most, and with six it is zero, so a larger spin here doesn't mean a larger real moment.", "r²SCAN puts the filled 5f levels of plutonium too high and the empty ones too low, so the real gap may be much wider than r²SCAN's, as it was by 1.5 to 2 eV in our tests of three dioxides. Spin–orbit coupling, which is left out, splits the 5f bands of plutonium, and may change the band gap markedly.", "r²SCAN+rVV10 can choose the wrong magnetic order, or give one to a crystal that really has none."], "caution": "The crystal's structure or ground state is in some doubt; see the notes after the results.", "structure": {"cell": {"a": 4.004, "c": 22.112}, "sites": [["Pu", "3a", 0, 0, 0], ["H", "3a", 0, 0, 0.3315], ["I", "3a", 0, 0, 0.5681], ["Br", "3a", 0, 0, 0.7527]], "relaxed_in": "r²SCAN+rVV10", "starting_structure": "a calculated one from the Alexandria database"}, "values": {"is_altermagnet": false, "largest_spin_moment_within_a_sphere_μB": 4.38}, "ground_state": {"method": "r²SCAN+rVV10", "program": "dft", "energy_above_hull_meV_per_atom": 3, "magnetic_order": "antiferromagnetic"}, "notes_on_the_results": {"notes": ["In the calculated order, spins are opposed in 2/3 of the Pu–Pu pairs at 4.00 Å. The real crystal's pattern can be another.", "It isn't an altermagnet, since a translation takes one spin's atoms to the other's, which makes the two spins' bands the same at every k-point. None of the orders that were searched is one.", "The remaining notes are on the crystal's structure and ground state.", "In its magnetic order, a distortion strains the crystal by up to 0.2% and shifts atoms by up to 0.01 Å, which is averaged out in the structure that is given."]}}